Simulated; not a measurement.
{"formula": "Bi4SiSe7", "space_group": "P-3m1", "property": "refractive index and optical absorption", "method": {"name": "r²SCAN with spin–orbit coupling, by independent particles, with the shift that would give HSE06's gap without the coupling, and without excitons, local fields or phonons", "program": "dft"}, "notes": ["Optical spectrum by independent particles, in the DFT code with r²SCAN and spin–orbit coupling, on the structure that r²SCAN+rVV10 relaxed, without excitons, local fields or phonons. Each transition is smeared by 0.1 eV, which limits how well an onset is placed.", "The remaining notes are on the crystal's structure and ground state.", "The ground state's two gaps alone don't show whether spin–orbit coupling has inverted the bands.", "Without spin–orbit coupling, the gap in r²SCAN+rVV10 of a compound of Pb, Bi or Po can be far wider than the real one, as it is in PbTe and Bi₂Te₃.", "With spin–orbit coupling a gap in r²SCAN+rVV10 is usually too narrow, unless the bands are inverted, so it needn't be nearer the real one than the gap without."], "caution": "Some of these results are doubtful; see the notes after them.", "structure": {"cell": {"a": 4.093, "c": 22.798}, "sites": [["Bi", "2d", "1/3", "2/3", 0.152], ["Bi", "2d", "1/3", "2/3", 0.4143], ["Si", "1a", 0, 0, 0], ["Se", "1b", 0, 0, 0.5], ["Se", "2c", 0, 0, 0.2214], ["Se", "2d", "1/3", "2/3", 0.655], ["Se", "2d", "1/3", "2/3", 0.9355]], "relaxed_in": "r²SCAN+rVV10", "starting_structure": "a calculated one from the Alexandria database"}, "values": {"refractive_index_at_589_nm": null, "onset_of_direct_absorption_at_1_per_μm_eV": null}, "ground_state": {"method": "r²SCAN+rVV10", "program": "dft", "energy_above_hull_meV_per_atom": 112, "magnetic_order": "none"}, "notes_on_the_results": {"notes": ["Since the unshifted direct gap with the coupling is so narrow, none of the figures in these notes is given as a value.", "Every transition is moved up by 0.18 eV, which without the coupling would make the least direct gap 0.80 eV, as in HSE06. The coupling narrows r²SCAN's least direct gap by 0.51 eV, to 0.12 eV, which the shift makes 0.30 eV. It narrows r²SCAN's band gap by 0.50 eV, and the same change turns the 0.80 eV in HSE06 into 0.30 eV.", "Averaged over polarisations, absorption reaches 1 per μm (10⁴ cm⁻¹) at 0.45 eV, which is 0.15 eV above the band gap of 0.30 eV, and 10 per μm at 1.02 eV. At 589 nm (2.10 eV) it is 49 per μm.", "Some polarisation reaches 1 per μm at 0.40 eV, and at 0.70 eV all of them do, a spread of 0.30 eV. By axis, it is first reached at 0.40 eV across c and 0.70 eV along c.", "Up to 7 eV, the mean ε₂ has a peak of 30 at 2.6 eV.", "With the ions held, the mean permittivity is 26.00 in the static limit, for a long-wave index of 5.10 and a birefringence of 0.494. At 589 nm the mean refractive index is 4.88 (4.92 across c and 4.83 along c), with a birefringence of 0.087. That photon's energy lies above the direct gap, so the index there is the real part of a complex one, and can change fast with the wavelength. The mean index doesn't rise from 656 nm to 486, where it is 4.87 and 4.55, so it has no Abbe number.", "Sunlight (AM1.5G) offers 69.0 mA/cm² above the band gap of 0.30 eV, of which a film 500 nm thick on a mirror, with no reflection at its front, absorbs 65.6. With only the radiative loss of a perfect absorber with that gap, the film's efficiency would be 4.7%.", "Without the coupling, by the same functional and shift, absorption would reach 1 per μm at 1.20 eV, which is 0.40 eV above its band gap of 0.80 eV; the spread between polarisations would be 0.09 eV; at 589 nm the absorption would be 40 per μm and the index 5.62; the film's efficiency would be 20.6%.", "Local fields would lower the index and the absorption most for light polarised perpendicular to its layers. The shift exceeds the unshifted direct gap with the coupling, so the strength of the absorption near the edge is uncertain. With the coupling the unshifted direct gap is under 0.15 eV. In this sum one k-point at so narrow a gap stands for its whole cell of the mesh, or is missed, so the absorption near the edge and the permittivity can be out several times over."], "on_the_method": {"known_error": "Our tests don't cover a spectrum that fails its checks."}}, "run_times": {"this_property": ["r²SCAN single point, 2 runs (12 atoms): 6 s (36 k-points) and 10 s (144 k-points) on 4 vCPUs (AMD EPYC).", "r²SCAN single point with band energies (12 atoms, 144 k-points, bands at 72 k-points): 12 s on 16 vCPUs (AMD EPYC).", "r²SCAN single point with band energies, 2 runs (12 atoms, 144 k-points): 12 s (bands at 12 k-points) and 13 s (bands at 20 k-points) on 4 vCPUs (AMD EPYC).", "HSE06 single point with band energies (12 atoms, 98 k-points, bands at 8 k-points): 74 s on 16 vCPUs (AMD EPYC).", "r²SCAN+SOC single point with band energies (12 atoms, 98 k-points, with a search for the band edges over many further k-points): 21 s on 16 vCPUs (AMD EPYC).", "r²SCAN+SOC ground state and band symmetries (12 atoms, 72 k-points): 67 s on 16 vCPUs (AMD EPYC).", "r²SCAN+SOC single point with independent-particle optics (12 atoms, 144 k-points, 3,888-point k-mesh for the optics, 120 empty bands): 44 min on 32 vCPUs (AMD EPYC).", "r²SCAN single point with independent-particle optics (12 atoms, 144 k-points, 3,888-point k-mesh for the optics, 60 empty bands): 4.1 min on 16 vCPUs (AMD EPYC).", "r²SCAN single point with independent-particle optics (12 atoms, 144 k-points, 60 empty bands): 7.0 min on 4 vCPUs (AMD EPYC).", "Together these used 26 vCPU-hours."]}}